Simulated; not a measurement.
{"film": "amorphous InGaZnO₄ (cooled at 270 K/ps)", "defect": "a doubly ionised oxygen vacancy", "series": "Oxygen vacancies in whole cells of amorphous In–Ga–Zn oxides, from film to film", "method": "Plane-wave PAW DFT in our DFT code, at the one k-point (¼, ¼, ¼) and at the film's own fixed lattice. r²SCAN found the structures, with the middle of a smooth cutoff at 330 eV in the searches and then at 540 eV. HSE06, DD-PBE0 and HISS are single points at those structures, at 510 eV. DD-PBE0 has 1/ε∞ = 0.279 of exact exchange, by the film's calculated ε∞, and HISS is a double range-separated hybrid. An even number of electrons was relaxed without spin, and then tested for a lower magnetic state in r²SCAN, but not in the hybrids. \"HSE06, relaxed\" has each structure converged again in HSE06. The search alone was at the k-point (½, ½, ½). A site is named by the metals about its O in the perfect film. A vacancy's site is the O's place that is left over when all O are matched to those by the least movement. The vacancy was relaxed at every O, and again with each near O halfway into it. Further starts came from a learned potential, which relaxed nine hard shakes at every O, and annealed the 16 lowest sites for 16 ps at up to 900 K. The neutral vacancy was relaxed at every O and about the lowest ionised forms, with metals drawn together, but had no anneal of its own, which may raise the level. A neutral form counts only if it keeps its electrons, though one that gives them to the conduction band may lie lower. A minimum or a hop wasn't kept if its atoms that move over 0.5 Å (16 or more, for a neutral form) form a chain across the cell, and so join their own images. A glass can relax for good when it's disturbed. So at low or limiting minima the defect was undone and the film relaxed, and any gain of over 0.05 eV was added back there, and at each minimum that is nearer to that film than to the first. That test can miss a gain, so a low site may still owe some of its depth to one. It can also find a gain that a form hadn't taken, which puts that form too high. A vacancy's O was put back in its own place and in other holes, 24 of them for the lowest sites. A minimum's chain across the cell was counted from the first film. But once the search had ended, up to two refused minima of charge +2 were tested further, if they lay over 0.05 eV under the lowest and had no chain as counted from a film that had relaxed for good. Each was kept if it stayed that low after more tests for a gain, and also after allowing for its change against plain vacancies in a cell four times as large. A gain that those tests found was also added back at any kept minimum that is nearer to its film than to every earlier one. The table's energies are r²SCAN single points at 540 eV on the search's structures. An O's lowest minimum may also be one that the search for hops came upon, and the low sites were searched hardest. The cell's lowest were relaxed again at 540 eV. A linear fit of ours, of the hybrids' energies to interatomic distances, then picked any further minima of charge +2 that a hybrid might put under the lowest, and up to three of those were converged too. One was passed over if it lay in another relaxed film, or if its own or a neighbour's undoing showed a gain in r²SCAN, or by that fit one of over half its depth in a hybrid. No value is the fit's. A formation energy has the Fermi level at the same method's conduction edge, with the atoms at rest, counts O from ½O₂ and H from ½H₂, and has Kumagai and Oba's correction for a charge's images, as the mean over the cell's converged structures at that charge. The level is the Fermi level at which the lowest forms that were found at the two charges tie, wherever they lie in the cell. It's counted from that edge, so one in the gap is negative. Lengths, charges and harmonic wavenumbers are r²SCAN's. In, Ga and Zn count as bonded to O within 2.65, 2.35 and 2.5 Å, and to H within 2.45, 2.2 and 2.25. A bond to O is broken or made if it passes that by 0.15 Å on both sides.", "film's_making": "The film is modelled by 8 cubic, periodic and stoichiometric cells of 168 atoms, with no surface and no hydrogen of their own. A learned potential cooled each from a melt, at 270 K/ps from 1,900 to 700 K, at no pressure. r²SCAN relaxed the cells to zero pressure, though a cube keeps a shear stress of about 1 GPa, and aged them: it put a vacancy (neutral, and +2) or a proton at each O, or a hydride beside each metal atom, relaxed, undid that and relaxed again, and kept any form that was over 0.04 eV lower with no O–O or metal–metal bond. A wider search can still find lower ones. A sputtered or ALD film isn't made so, and its structure may differ.", "known_errors": "In six cells of different compositions, r²SCAN's search for the ionised vacancy went on with more starts at every O, about 65% more hops and a longer anneal at 1,000 K, which lowered the lowest site in two, by 0.05 and 0.15 eV (2 and 10% of the long-range barrier). None of those cells was of lowered density. A minimum that is nearer to several relaxed films than to the first takes the greatest of their gains, which may be too much. At the search's own sites every method takes r²SCAN's gain, which the lowest has in about a third of the cells. Some of a site's depth in a hybrid may be a gain of the film's that r²SCAN lacks. The remaining tests were of defects at single sites in such films. Forms in five compositions were relaxed again in cells eight times as large, in r²SCAN at the lower cutoff and with no new search. Some bare vacancies then gave their electrons to the band, and fell by 0.4 to 1.5 eV (30% of r²SCAN's gap or more), so the small cell can hold forms that a film wouldn't. They were all three neutral ones whose filled level lay within 0.3 eV of the conduction edge, three of 13 from there to 0.7, and seven of nine at +1 within 0.6, but none of 13 deeper forms. With electrons kept at the defect, 39 levels moved by 0.05 eV (root mean square; 4% of that gap), and 81 formation energies by 0.06, but 20 others, in which more than five atoms move over 0.5 Å, by 0.18 (15%). At the same structures, 16 r²SCAN levels differed in VASP by 0.04 eV, and 40 formation energies by 0.07 (root mean squares; 3 and 5% of the gap). From each method's conduction edge, 29 levels lay on average 0.57 eV higher in r²SCAN than in the RPA with G₀W₀'s edge, and 0.40 higher in HSE06 (19 and 14% of G₀W₀'s gap). DD-PBE0's and HISS's differed from the RPA's by 2 and 5% of it (root mean squares), though their gaps are 17% wider.", "lab_check": "We found no measured thermodynamic level or formation energy of this defect in an amorphous film, so those and their trends with composition are unchecked. In crystalline ZnO, each method makes the vacancy deep, with no stable +1 charge, as is observed. Its filled level's depth there was 32% (1.0 eV) less than its absorption peak's energy in HSE06, which misses our bar of 0.8 eV, and 9 to 11% less in DD-PBE0 and HISS. With no bar set, 53 neutral vacancies' filled levels in amorphous InGaZnO₄ were compared with the mean optical depths of states in two sorts of transistor, which were put down to vacancies only by comparison with DFT. On average HSE06's were 17 and 31% too shallow, DD-PBE0's 36 and 13% too deep, and HISS's within 15%. HSE06's gap of amorphous InGaZnO₄ is 21% under measured ones, and DD-PBE0's and HISS's are 8 to 9% over.", "cell": {"name": "cell 4", "atoms": "In24 Ga24 Zn24 O96", "side_Å": 12.87, "film's_density_g/cm³": 5.75, "defects_per_cm³": "5e+20"}, "table_in_r²SCAN": {"columns": "the O that was taken out and its metals; after a plain relaxation, the O whose place is vacant, the furthest move of an atom in Å and the energy; and the energy of the lowest minimum that was found with the first O's place vacant. Energies are in eV, over the table's lowest.", "rows": ["72 InZn3 72 0.9 1.62 1.37", "73 InGa2 73 1.2 4.00 4.00", "74 InGa3 74 1.0 2.64 1.78", "75 In2GaZn 75 0.6 1.29 1.29", "76 Ga2Zn2 76 1.5 1.52 1.06", "77 In2Zn 77 1.2 2.87 1.51", "78 Ga2Zn 78 0.7 3.15 3.10", "79 InGaZn2 79 0.7 3.25 3.25", "80 InGa3 80 0.9 1.27 0.67", "81 In2Ga 81 0.8 1.55 1.31", "82 GaZn3 82 0.8 2.39 2.36", "83 InGa2Zn 83 0.6 2.29 2.24", "84 InGa2Zn 84 0.6 1.78 0.99", "85 In3Zn 154 1.6 2.10 1.98", "86 In2Zn 86 0.6 1.66 1.47", "87 In2Ga 87 0.7 2.19 0.70", "88 InZn3 88 0.8 1.95 1.95", "89 In3Zn 133 1.6 1.37 none", "90 InGa2 84 2.4 1.78 2.54", "91 InGa2Zn 91 0.6 1.06 1.06", "92 In2Ga 92 1.1 2.97 2.89", "93 InGa2Zn 161 2.4 1.93 3.33", "94 InGa3 94 0.7 2.90 2.76", "95 In2Zn2 95 0.7 1.90 1.74", "96 InGaZn 96 1.0 1.05 0.32", "97 In2Zn2 97 0.7 3.05 3.05", "98 In2Ga 98 1.0 3.41 3.41", "99 InGaZn 99 1.1 1.53 1.03", "100 In3Zn 100 0.7 2.38 2.29", "101 InGaZn 101 0.7 3.16 1.87", "102 Ga3 102 1.3 1.98 1.98", "103 In2Zn2 103 0.9 2.61 2.61", "104 InGa3 104 0.7 2.25 2.20", "105 Ga3 80 1.2 1.43 0.56", "106 Ga2Zn 106 0.8 1.18 0.96", "107 InGa2 107 1.3 2.04 2.04", "108 In2Ga 108 0.7 2.10 1.46", "109 In2GaZn 109 1.0 1.43 0.84", "110 In3Zn 110 1.1 1.24 1.24", "111 In2Zn2 84 1.6 1.46 1.50", "112 InZn2 112 0.9 1.98 1.87", "114 InZn3 114 0.8 1.85 1.85", "115 In2Ga 115 0.4 1.84 1.84", "116 In2Zn 116 0.9 1.36 1.28", "117 InGa2 117 1.0 2.65 1.42", "118 In2Zn2 118 1.0 1.65 1.65", "119 In3Ga 119 0.7 2.42 2.08", "120 InGa3 120 0.5 1.50 1.19", "121 InGa2Zn 121 1.2 1.71 1.69", "122 In3 122 1.0 1.46 1.33", "123 In2Zn2 123 0.6 2.37 2.19", "124 Ga2Zn 124 1.3 3.20 3.20", "125 InGaZn 125 0.8 0.87 0.45", "126 InZn3 126 0.9 1.98 1.68", "127 InGa2Zn 127 0.7 1.90 1.87", "128 In2Ga 155 2.8 1.63 1.96", "129 InGaZn2 129 0.9 1.95 1.94", "130 Ga2Zn 130 0.9 2.64 2.64", "131 InZn3 131 0.7 1.83 1.12", "133 In2Zn 133 0.8 0.78 0.63", "134 Ga2Zn2 134 1.2 1.74 1.55", "135 InZn2 135 0.5 1.51 1.51", "136 InGaZn2 136 1.1 1.86 1.86", "137 Ga2Zn 137 0.6 3.86 3.20", "138 In2Ga2 138 1.1 1.78 1.78", "139 In3Zn 139 0.9 2.20 1.38", "140 In2Zn2 140 1.2 1.15 1.15", "141 InGa2 141 0.9 0.94 0.75", "142 InGaZn 142 1.7 2.07 1.17", "143 InGa2 143 1.3 3.08 1.92", "144 InGaZn2 144 1.1 0.96 0.57", "145 In2Ga2 145 0.5 1.95 1.95", "146 InGaZn 146 1.2 2.02 2.02", "147 InGaZn2 147 1.0 1.80 1.69", "148 In3Ga 148 1.2 2.10 2.10", "149 In3Ga 149 0.4 3.10 2.90", "150 In2Zn3 163 2.6 0.95 none", "151 InGaZn2 109 1.8 1.68 1.51", "152 GaZn3 152 1.2 0.57 0.00", "153 In2Zn2 153 0.7 1.97 1.75", "154 In2GaZn 154 1.0 2.43 2.10", "155 In2Ga 155 0.7 1.63 1.48", "156 InGa2 156 1.0 1.82 1.07", "157 Ga3 141 2.8 0.94 2.49", "158 InGa2 158 1.1 1.70 1.54", "159 GaZn3 159 1.1 2.61 1.85", "160 InGa2 160 0.9 2.04 2.04", "161 In2Ga2 161 1.1 1.93 1.50", "162 InGaZn 162 0.7 3.73 3.64", "163 In2Zn2 163 1.5 0.95 0.95", "164 In2Zn2 164 0.8 0.90 0.90", "165 In3Zn 165 1.6 1.26 0.99", "166 Ga2Zn 166 1.3 3.00 3.00", "167 InGaZn2 152 2.6 0.57 1.96"], "after_a_plain_relaxation": {"mean_eV": 1.96, "standard_deviation_eV": 0.74, "mean_by_metals_eV": {"Ga3": "1.45 at 3 sites", "In2Zn": "1.67 at 4 sites", "In2GaZn": "1.71 at 3 sites", "InGaZn2": "1.72 at 7 sites", "In3Zn": "1.76 at 6 sites", "InGa2Zn": "1.78 at 6 sites", "In2Zn2": "1.80 at 10 sites", "InZn3": "1.84 at 5 sites", "GaZn3": "1.86 at 3 sites", "In2Ga2": "1.89 at 3 sites", "InGaZn": "2.06 at 7 sites", "InGa3": "2.11 at 5 sites", "In2Ga": "2.16 at 8 sites", "InGa2": "2.23 at 9 sites", "In3Ga": "2.54 at 3 sites", "Ga2Zn": "2.84 at 6 sites"}}}, "O_whose_plain_relaxation_failed_or_spanned_the_cell": {"In2GaZn": 1, "In3Ga": 1}, "cell's_gap_eV": {"r²SCAN": 1.23, "HSE06": 2.37, "DD-PBE0": 3.34, "HISS": 3.25, "HSE06, relaxed": 2.43}, "lowest_at_charge_+2": [{"site": "O 152 (GaZn3)", "its_metals_in_the_perfect_film_(and_how_many_O_each_has)": "Zn at 1.97 Å (4 O), Zn at 2.00 Å (4 O), Ga at 2.01 Å (6 O), Zn at 2.03 Å (5 O)", "film's_change": {"furthest_move": "O by 1.20 Å", "move_over_0.5_Å": "5 O and 1 Zn", "bonds_broken": "2 Ga–O and 2 Zn–O", "bonds_made": "3 Zn–O"}, "atoms_within_3.5_Å_xyz": "Zn -1.31 0.43 -1.25; O -1.38 -1.30 0.07; O 1.50 -1.20 0.10; Zn 0.58 1.93 0.60; Zn -1.09 -0.35 1.85; O 1.86 1.19 -0.69; Ga 0.98 -1.51 -1.57; O -0.93 2.31 -0.59; O -0.05 -0.30 -2.54; O -0.02 1.22 2.27; Ga 2.88 0.13 0.45; O 0.10 -1.43 2.93; In 1.39 -2.51 1.70; Ga -1.30 -3.12 -0.53; O -3.18 0.31 -1.28", "formation_energy_eV": {"r²SCAN": 1.67, "HSE06": 1.76, "DD-PBE0": 2.61, "HISS": 2.62, "HSE06, relaxed": 1.82}}], "lowest_at_charge_0,_from_216_starts": [{"site": "O 86 (In2Zn)", "trapped_electrons": {"of_the_highest_filled_level": "In with 4 O has 20% (and gains 0.57 e), In with 4 O has 18% (and gains 0.55 e)", "closest_of_those_metals": "In–In at 2.87 Å, against 3.41 in the perfect film"}, "film's_change": {"furthest_move": "In by 0.43 Å"}, "atoms_within_3.5_Å_xyz": "In 0.02 0.04 1.75; In -1.17 -1.59 -0.30; Zn 2.31 0.87 -0.66; O 2.11 1.46 1.13; O 2.12 -0.21 -2.19; O -0.50 2.09 2.18; O -0.84 2.02 -2.21; O -0.35 -2.90 1.23; Zn -2.17 0.62 -2.30; O 1.58 -1.02 2.67; O -2.09 -1.26 -2.28; Zn 0.23 3.27 -1.17", "formation_energy_eV": {"r²SCAN": 2.83, "HSE06": 2.61, "DD-PBE0": 2.65, "HISS": 2.91, "HSE06, relaxed": 2.53}}, {"site": "O 99 (InGaZn)", "trapped_electrons": {"of_the_highest_filled_level": "Ga with 3 O has 25% (and gains 0.74 e), Zn with 3 O has 20% (and gains 0.36 e)", "closest_of_those_metals": "Ga–Zn at 2.37 Å, against 2.87 in the perfect film"}, "film's_change": {"furthest_move": "O by 0.42 Å"}, "atoms_within_3.5_Å_xyz": "Ga 0.47 1.48 -0.57; Zn 1.64 -0.46 0.11; O 1.07 -1.42 -1.73; In -1.09 -1.92 -1.33; O -1.65 -1.82 0.80; O -1.05 2.55 -0.26; O 1.38 -2.03 1.37; O 0.47 1.39 -2.51; O -2.07 -0.26 -2.06; Ga -0.34 -3.00 1.40; O 1.15 2.48 1.98; In -2.89 1.55 -0.96; Ga -2.84 -0.72 1.78; O 3.47 0.19 0.08", "formation_energy_eV": {"r²SCAN": 2.98, "HSE06": 2.77, "DD-PBE0": 2.81, "HISS": 3.03, "HSE06, relaxed": 2.77}}], "level_(+2/0)_from_the_conduction_edge_eV": {"r²SCAN": 0.58, "HSE06": 0.42, "DD-PBE0": 0.02, "HISS": 0.15, "HSE06, relaxed": 0.35}, "methods_agree_on_its_sign": true, "notes": ["The defect was undone at 88 minima of charge +2, and gains of up to 1.08 eV were added back at 142 of all 613."], "run_times": ["rough r²SCAN relaxations of a search, in our DFT code, 90 runs (167 atoms): 101 to 1,247 s each on 4 vCPUs (AMD EPYC, Intel Xeon).", "relaxations with a learned potential, and not DFT, 2 runs (167 atoms): 96 to 97 s each on one shared H100.", "anneals by molecular dynamics, and relaxations with a learned potential, and not DFT, 2 runs (167 atoms): 402 to 403 s each on one shared H100.", "r²SCAN single points at the search's sites, with the search for lower states, in our DFT code, 7 runs (167 atoms): 47 to 114 s each on one H200.", "rough r²SCAN relaxations of a search, in our DFT code, 26 runs (167 atoms): 30 to 60 s each on one H200.", "rough r²SCAN relaxations of a search, in our DFT code (167 atoms): 40 s on one H100.", "r²SCAN relaxation and single point, in our DFT code, 4 runs (167 to 168 atoms): 13 to 19 s each on one H200.", "single points in HSE06, DD-PBE0, HISS, with the search for lower states, in our DFT code, 16 runs (167 to 168 atoms): 36 to 73 s each on one H200.", "HSE06 relaxation and single point, in our DFT code, 4 runs (167 to 168 atoms): 20 to 33 s each on one H200.", "rough r²SCAN relaxations of a search, in our DFT code (168 atoms): 53 s on 8 vCPUs (AMD EPYC).", "single points in r²SCAN, HSE06, DD-PBE0, HISS, with the search for lower states, in our DFT code (168 atoms): 122 s on one H200.", "single points in HSE06, with the search for lower states, in our DFT code (168 atoms): 40 s on one H200.", "the whole cell's rough r²SCAN force constants, by finite differences, in our DFT code, 13 runs (167 atoms): 114 to 180 s each on one H200.", "r²SCAN saddle search and single point, in our DFT code, 12 runs (167 atoms): 13 to 21 s each on one H200.", "HSE06 saddle search and single point, in our DFT code, 12 runs (167 atoms): 25 to 55 s each on one H200.", "the molecule O₂ in each method, in our DFT code (2 atoms): 69 s on one H200.", "r²SCAN saddle search and single point, in our DFT code, 5 runs (167 atoms): 198 to 412 s each on 8 vCPUs (AMD EPYC, Intel Xeon).", "single points in HSE06, DD-PBE0, HISS, with the search for lower states, in our DFT code, 5 runs (167 atoms): 38 to 47 s each on one H100.", "HSE06 saddle search and single point, in our DFT code, 5 runs (167 atoms): 30 to 38 s each on one H100.", "the whole cell's rough r²SCAN force constants, by finite differences, in our DFT code, 5 runs (167 atoms): 130 to 153 s each on one H100."]}